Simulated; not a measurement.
{"series": "Ions by the loss of I from SiFₙBrI, in the gas", "what_changes": "the number of F ligands, n", "about": "These values are gathered from the members' own records, and the series may have further members that aren't given here. A pair of members is compared in the methods that have both. The methods disagree on it if two put it in opposite orders, each by more than any stated margin, and it's otherwise too close to tell if one is within that margin. Signs are counted likewise. A percentage is null where the mean size is within the margin. Agreement between methods doesn't show that they're right.", "quantities": [{"quantity": "the threshold at 0 K of dissociative attachment, with the electron on what is lost, in eV", "methods_and_checks": ["A threshold is the least energy that an electron has to bring for the parts at rest, with no barrier or resonance calculated, and a negative one means that the step gives out energy. Single points in PySCF, in a triple-zeta basis with diffuse functions (quadruple zeta for CCSD(T)), on ωB97X-D3(BJ) structures, with a shared spin–orbit shift and, unless the value is vertical, zero-point energy. A member may never have been made. Each ion has the lowest form that any start reached. Other isomers weren't searched for, and may lie lower. Thresholds of attachment aren't checked against measurements."], "members": [{"member": "e⁻ + SiBrI → SiBr + I⁻", "ωB97M-V": -0.05, "PBE0-D3(BJ)": -0.03, "r²SCAN-D4": -0.08, "B2GP-PLYP-D3(BJ)": -0.02, "CCSD(T)": -0.12}, {"member": "e⁻ + SiFBrI → SiFBr + I⁻", "ωB97M-V": -1.82, "PBE0-D3(BJ)": -1.42, "r²SCAN-D4": -1.36, "B2GP-PLYP-D3(BJ)": -1.54, "CCSD(T)": -1.71}, {"member": "e⁻ + SiF2BrI → SiF2Br + I⁻", "ωB97M-V": 0.3, "PBE0-D3(BJ)": 0.23, "r²SCAN-D4": 0.14, "B2GP-PLYP-D3(BJ)": 0.3, "CCSD(T)": 0.28}], "agreement": {"margin": 0.05, "all methods": {"on_each_member's_sign": {"agree": 2, "disagree": 0, "too_close_to_tell": 1}, "on_each_pair's_order": {"agree": 3, "disagree": 0}}, "PBE0-D3(BJ) against ωB97M-V": {"on_each_member's_sign": {"agree": 2, "disagree": 0, "too_close_to_tell": 1}, "on_each_pair's_order": {"agree": 3, "disagree": 0}, "mean_difference": 0.117, "mean_absolute_difference_as_percent_of_the_mean_size": 22.6, "mean_absolute_difference_in_changes_between_members_as_percent_of_their_mean_size": 22.2}, "r²SCAN-D4 against ωB97M-V": {"on_each_member's_sign": {"agree": 2, "disagree": 0, "too_close_to_tell": 1}, "on_each_pair's_order": {"agree": 3, "disagree": 0}, "mean_difference": 0.09, "mean_absolute_difference_as_percent_of_the_mean_size": 30.0, "mean_absolute_difference_in_changes_between_members_as_percent_of_their_mean_size": 29.2}, "B2GP-PLYP-D3(BJ) against ωB97M-V": {"on_each_member's_sign": {"agree": 2, "disagree": 0, "too_close_to_tell": 1}, "on_each_pair's_order": {"agree": 3, "disagree": 0}, "mean_difference": 0.103, "mean_absolute_difference_as_percent_of_the_mean_size": 14.3, "mean_absolute_difference_in_changes_between_members_as_percent_of_their_mean_size": 13.2}, "CCSD(T) against ωB97M-V": {"on_each_member's_sign": {"agree": 2, "disagree": 0, "too_close_to_tell": 1}, "on_each_pair's_order": {"agree": 3, "disagree": 0}, "mean_difference": 0.00667, "mean_absolute_difference_as_percent_of_the_mean_size": 9.2, "mean_absolute_difference_in_changes_between_members_as_percent_of_their_mean_size": 8.5}}}, {"quantity": "the threshold at 0 K of dissociative ionisation, in eV", "methods_and_checks": ["A threshold is the least energy that an electron has to bring for the parts at rest, with no barrier or resonance calculated, and a negative one means that the step gives out energy. Single points in PySCF, in a triple-zeta basis with diffuse functions (quadruple zeta for CCSD(T)), on ωB97X-D3(BJ) structures, with a shared spin–orbit shift and, unless the value is vertical, zero-point energy. A member may never have been made. Each ion has the lowest form that any start reached. Other isomers weren't searched for, and may lie lower. The check that follows covers only the members that are marked as within it. On 16 measured thresholds of dissociative ionisation (of halomethanes, three hydrides and three carbonyls), ωB97M-V is off by a mean of 0.25 eV (2.1%), which passes the limit of 3% that was set beforehand, as do its trends."], "members": [{"member": "e⁻ + SiBrI → SiBr⁺ + I + 2 e⁻", "ωB97M-V": 9.98, "PBE0-D3(BJ)": 10.33, "r²SCAN-D4": 10.35, "B2GP-PLYP-D3(BJ)": 10.12, "CCSD(T)": 10.09}, {"member": "e⁻ + SiFBrI → SiFBr⁺ + I + 2 e⁻", "ωB97M-V": 10.98, "PBE0-D3(BJ)": 11.27, "r²SCAN-D4": 11.24, "B2GP-PLYP-D3(BJ)": 11.12, "CCSD(T)": 11.1}, {"member": "e⁻ + SiF2BrI → SiF2Br⁺ + I + 2 e⁻", "ωB97M-V": 11.53, "PBE0-D3(BJ)": 11.7, "r²SCAN-D4": 11.67, "B2GP-PLYP-D3(BJ)": 11.58, "CCSD(T)": 11.57}], "agreement": {"margin": 0.05, "all methods": {"on_each_member's_sign": {"agree": 3, "disagree": 0}, "on_each_pair's_order": {"agree": 3, "disagree": 0}}, "PBE0-D3(BJ) against ωB97M-V": {"on_each_member's_sign": {"agree": 3, "disagree": 0}, "on_each_pair's_order": {"agree": 3, "disagree": 0}, "mean_difference": 0.27, "mean_absolute_difference_as_percent_of_the_mean_size": 2.5, "mean_absolute_difference_in_changes_between_members_as_percent_of_their_mean_size": 11.6}, "r²SCAN-D4 against ωB97M-V": {"on_each_member's_sign": {"agree": 3, "disagree": 0}, "on_each_pair's_order": {"agree": 3, "disagree": 0}, "mean_difference": 0.257, "mean_absolute_difference_as_percent_of_the_mean_size": 2.4, "mean_absolute_difference_in_changes_between_members_as_percent_of_their_mean_size": 14.8}, "B2GP-PLYP-D3(BJ) against ωB97M-V": {"on_each_member's_sign": {"agree": 3, "disagree": 0}, "on_each_pair's_order": {"agree": 3, "disagree": 0}, "mean_difference": 0.11, "mean_absolute_difference_as_percent_of_the_mean_size": 1.0, "mean_absolute_difference_in_changes_between_members_as_percent_of_their_mean_size": 5.8}, "CCSD(T) against ωB97M-V": {"on_each_member's_sign": {"agree": 3, "disagree": 0}, "on_each_pair's_order": {"agree": 3, "disagree": 0}, "mean_difference": 0.09, "mean_absolute_difference_as_percent_of_the_mean_size": 0.8, "mean_absolute_difference_in_changes_between_members_as_percent_of_their_mean_size": 5.2}}}, {"quantity": "the threshold at 0 K of dissociative attachment, with the electron on what remains, in eV", "methods_and_checks": ["A threshold is the least energy that an electron has to bring for the parts at rest, with no barrier or resonance calculated, and a negative one means that the step gives out energy. Single points in PySCF, in a triple-zeta basis with diffuse functions (quadruple zeta for CCSD(T)), on ωB97X-D3(BJ) structures, with a shared spin–orbit shift and, unless the value is vertical, zero-point energy. A member may never have been made. Each ion has the lowest form that any start reached. Other isomers weren't searched for, and may lie lower. Thresholds of attachment aren't checked against measurements."], "members": [{"member": "e⁻ + SiBrI → SiBr⁻ + I", "ωB97M-V": 1.64, "PBE0-D3(BJ)": 1.52, "r²SCAN-D4": 1.45, "B2GP-PLYP-D3(BJ)": 1.61, "CCSD(T)": 1.46}, {"member": "e⁻ + SiFBrI → SiFBr⁻ + I", "ωB97M-V": 0.27, "PBE0-D3(BJ)": 0.49, "r²SCAN-D4": 0.55, "B2GP-PLYP-D3(BJ)": 0.46, "CCSD(T)": 0.31}, {"member": "e⁻ + SiF2BrI → SiF2Br⁻ + I", "ωB97M-V": 0.35, "PBE0-D3(BJ)": 0.56, "r²SCAN-D4": 0.62, "B2GP-PLYP-D3(BJ)": 0.53, "CCSD(T)": 0.46}], "agreement": {"margin": 0.05, "all methods": {"on_each_member's_sign": {"agree": 3, "disagree": 0}, "on_each_pair's_order": {"agree": 3, "disagree": 0}}, "PBE0-D3(BJ) against ωB97M-V": {"on_each_member's_sign": {"agree": 3, "disagree": 0}, "on_each_pair's_order": {"agree": 3, "disagree": 0}, "mean_difference": 0.103, "mean_absolute_difference_as_percent_of_the_mean_size": 24.3, "mean_absolute_difference_in_changes_between_members_as_percent_of_their_mean_size": 24.8}, "r²SCAN-D4 against ωB97M-V": {"on_each_member's_sign": {"agree": 3, "disagree": 0}, "on_each_pair's_order": {"agree": 3, "disagree": 0}, "mean_difference": 0.12, "mean_absolute_difference_as_percent_of_the_mean_size": 32.7, "mean_absolute_difference_in_changes_between_members_as_percent_of_their_mean_size": 34.3}, "B2GP-PLYP-D3(BJ) against ωB97M-V": {"on_each_member's_sign": {"agree": 3, "disagree": 0}, "on_each_pair's_order": {"agree": 3, "disagree": 0}, "mean_difference": 0.113, "mean_absolute_difference_as_percent_of_the_mean_size": 17.7, "mean_absolute_difference_in_changes_between_members_as_percent_of_their_mean_size": 16.1}, "CCSD(T) against ωB97M-V": {"on_each_member's_sign": {"agree": 3, "disagree": 0}, "on_each_pair's_order": {"agree": 3, "disagree": 0}, "mean_difference": -0.01, "mean_absolute_difference_as_percent_of_the_mean_size": 14.6, "mean_absolute_difference_in_changes_between_members_as_percent_of_their_mean_size": 21.2}}}]}